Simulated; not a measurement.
{"formula": "Bi2O2Se", "space_group": "I4/mmm", "property": "relaxed structure and ground state", "method": {"name": "SCAN", "program": "VASP 6.6.1", "in_general": "The crystal is relaxed with density functional theory in VASP, a plane-wave PAW code, using SCAN, a meta-GGA functional, with spin. DFT starts from a learned potential's guess (PET-MAD or PET-OMat) where that lies near the starting structure, and from the starting structure too where the guess goes far. A few collinear magnetic orders are tried wherever a moment survives, and the relaxation keeps the starting symmetry unless such an order lowers it. All this is at 0 K, for perfectly ordered crystals, without zero-point energy, spin–orbit coupling, a Hubbard U or long-range dispersion forces. VASP gives the energies, forces and stresses, and our own optimiser moves the atoms and the cell, with the stress corrected for the finite cutoff.", "caveats": ["Spin–orbit coupling, which is left out, may narrow or close this gap. In our tests on 266 insulators with bismuth, pooled over methods from PBE and r²SCAN to hybrids and G₀W₀, it took 0.45 eV off the gap in the median, and up to 1.7."]}, "values": {"volume_Å3_per_atom": 18.57, "density_g_per_cm3": 9.46, "formation_energy_eV_per_atom": -0.896, "band_gap_eV": 0.7, "least_direct_gap_eV": 1.68, "magnetic_order": "none"}, "structure": {"cell": {"a": 3.889, "c": 12.28}, "sites": [["Bi", "4e", 0, 0, 0.3529], ["O", "4d", 0, 0.5, 0.25], ["Se", "2a", 0, 0, 0]], "relaxed_in": "SCAN", "starting_structure": "a calculated one from the Materials Project", "before_relaxation": {"space_group": "I4/mmm", "cell": {"a": 3.891, "c": 12.249}, "sites": [["Bi", "4e", 0, 0, 0.3527], ["O", "4d", 0, 0.5, 0.25], ["Se", "2a", 0, 0, 0]]}}, "notes_on_the_results": {"notes": ["Relaxed Bi₂O₂Se: space group I4/mmm, 5 atoms in the primitive cell, 18.57 Å³ per atom, 9.46 g/cm³", "Neighbours: Bi has 4 O at 2.32 Å and 4 Se at 3.29 Å. O has 4 Bi at 2.32 Å. Se has 8 Bi at 3.29 Å. The shortest Bi–Bi distance is 3.61 Å.", "Formation energy: −0.896 eV per atom, from rhombohedral Bi (space group R-3m), O₂ molecules and trigonal Se (space group P3_121).", "Magnetism: no moments survive from a start with parallel spins.", "Band gap (SCAN): 0.70 eV, indirect, from a point near k = (0.52, 0, 0.12) to Γ. The least direct gap is 1.68 eV, at Γ. Spin–orbit coupling, which is left out, may narrow or close this gap. In our tests on 266 insulators with bismuth, pooled over methods from PBE and r²SCAN to hybrids and G₀W₀, it took 0.45 eV off the gap in the median, and up to 1.7. Here k is in the reciprocal axes of the conventional cell."]}, "run_times": {"this_calculation": ["VASP, SCAN single point (5 atoms, 75 k-points, spin-polarised, light settings): 51 s on 4 vCPUs (Intel Xeon).", "The learned potential PET-OMat, finite-difference Hessian to precondition DFT's relaxation, 2 runs (5 atoms): 9 to 10 s each on 4 vCPUs (AMD EPYC).", "VASP, SCAN relaxation, 2 runs (5 atoms, 3 steps): 2.5 min (100 k-points) and 3.5 min (243 k-points) on 4 vCPUs (AMD EPYC).", "VASP, SCAN single point with band energies (5 atoms, 243 k-points, bands at 158 k-points): 5.5 min on 4 vCPUs (AMD EPYC).", "Together these used 51 vCPU-minutes."]}}